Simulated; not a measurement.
{"formula": "Ca2Au9Ga3", "space_group": "C222", "property": "orbital make-up of the electronic states", "method": {"name": "r²SCAN, with Löwdin's projections of the states", "program": "our DFT code", "known_error": "In our tests on 61 crystals, our DFT code and VASP agreed within 0.05 eV on a centre and 1 point on a share nine times in ten, but another choice of orbitals often changes a share by 10 to 60% of itself, and typically moves a centre by 0.1 eV, or by 0.3 for an early metal's d and 0.7 for a metal's p."}, "notes": ["Our DFT code projects the states on free atoms' orbitals, made orthogonal by Löwdin's method, and our own script averages over energy, so counts and shares are approximate.", "A shell's centre is the mean energy of the middle 80% of its filled states, over all its element's atoms, and its marks are the means around their 10% and 90% points. Its count includes its share of the bonds, so a formally empty shell has one too.", "Energies are from the Fermi level, and states are counted down to −12 eV, or −17 for Ga 4s and Ga 4p. A shell may have gaps between its marks, so its centre is a mean and needn't be a level. Weight in a distant band can pull a mark far out, and the centre too.", "Densities of states are of both spins, and are converged to about 5%, except beside narrow peaks and in dips. Those at the Fermi level are averaged over about 0.1 eV, so beside a steep edge they take in its tail.", "The rest of the states lies in shells that aren't named, such as most elements' outer s, or in no orbital, as between the atoms. Most metals' empty p shells aren't projected on, so their neighbours' counts and shares take in part of that weight.", "The empty d shell of Ca is projected on for the shares, and not for the counts.", "The d shell of Ca is wide enough to take in part of the neighbours' states, so its weight at the Fermi level can be too high.", "These states are calculated without spin–orbit coupling, which would split Au 5d."], "values": {"filled_shells": {"Au 5d": {"electrons_per_atom": 9.7, "centre_eV": -4.83, "lower_mark_eV": -6.3, "upper_mark_eV": -3.1}, "Ga 4s": {"electrons_per_atom": 1.3, "centre_eV": -6.84, "lower_mark_eV": -10.0, "upper_mark_eV": -1.3}, "Ga 4p": {"electrons_per_atom": 2.5, "centre_eV": -4.28, "lower_mark_eV": -7.8, "upper_mark_eV": -0.7}}, "states_at_the_fermi_level_per_eV_per_atom": 0.28, "mean_states_per_eV_per_atom_in_ranges_from_the_fermi_level": {"−1.5 to 0 eV": 0.28, "−0.3 to 0 eV": 0.27, "0 to 0.3 eV": 0.34, "0 to 1.5 eV": 0.32}, "shares_at_the_fermi_level_percent": {"Ga 4p": 27, "Ca 3d": 17, "Au 5d": 15, "Ga 4s": 5, "the rest": 36}, "states_at_the_fermi_level_per_eV_per_atom_of_its_element": {"Ca 3d": 0.33, "Au 5d": 0.068, "Ga 4s": 0.071, "Ga 4p": 0.35}}, "structure": {"cell": {"a": 5.333, "b": 9.974, "c": 9.928}, "sites": [["Ca", "4k", 0.25, 0.25, 0.2417], ["Au", "2a", 0, 0, 0], ["Au", "4k", 0.25, 0.25, 0.5431], ["Au", "4k", 0.25, 0.25, 0.939], ["Au", "8l", 0.2482, 0.4497, 0.7407], ["Ga", "2b", 0, 0.5, 0], ["Ga", "2c", 0.5, 0, 0.5], ["Ga", "2d", 0, 0, 0.5]], "relaxed_in": "r²SCAN", "starting_structure": "a calculated one, made by putting other elements into a structure from the Materials Project or the Crystallography Open Database and relaxing it with the learned potential PET-OMat"}, "ground_state": {"method": "r²SCAN", "program": "our DFT code", "energy_above_hull_meV_per_atom": 41, "magnetic_order": "none"}, "notes_on_the_results": {"notes": ["Within 1.5 eV of the Fermi level the density of states, per eV and atom and averaged over about 0.1 eV, is highest (0.39) at +0.25 eV. Within 1.5 eV of the Fermi level it is lowest (0.24) at −1.45 eV.", "The remaining notes are on the crystal's structure and ground state.", "The crystal lies 41 meV per atom above another structure of this formula, one from Alexandria in space group C2/c."]}, "run_times": {"this_property": ["Our DFT code, r²SCAN single point with density of states, 2 runs (14 atoms, 256 k-points, 1,372-point k-mesh for the density of states): 2.9 to 3.4 min each on 16 vCPUs (Intel Xeon).", "Of these, the runs added for the analysis of the shells (methods run: r²SCAN) used 54 vCPU-minutes.", "Of these, the runs added for the analysis of the Fermi level (methods run: r²SCAN) used 47 vCPU-minutes.", "A calculation may also rest on runs that weren't added for it."]}}